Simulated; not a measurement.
{"material": "amorphous Sc₀.₈Ti₀.₂O₁.₆ on GaN", "family": "amorphous insulators on GaN and silicon carbide", "design": {"channel": "GaN", "host": "Sc", "guest": "Ti", "share": 0.2, "nitrogen": 0}, "what": "one cell of amorphous Sc₀.₈Ti₀.₂O₁.₆", "formula": "Sc32Ti8O64", "method": "Quenched from the melt with the learned potential PET-MAD, which also gave the vibrations, and relaxed with its cell in r²SCAN (our DFT code). The gap with vibrations is from one snapshot, so its difference from the gap at rest is noisy. A gap is at Γ. It passes over one filled level for every 20 anions, and up to as many empty ones that are spread over fewer than ten atoms. The optical permittivity is from r²SCAN in VASP.", "check_against_measurements": {"summary": "Barriers for holes were compared with 18 photoemission values from three groups, mostly of simple oxides on GaN. A change of insulator within one group's values was 0.63 eV off, against 1.03 eV for predicting no change, but among the metal oxides alone it was hardly better than predicting no change. Barriers for electrons failed the same check (1.6 eV off, no better than no change), and oxynitrides, the interface's own dipole and the other properties are unchecked.", "properties": {"barrier for holes": {"bar": "missed, with an error in a change of 0.63 eV, where 0.5 was allowed and predicting no change gives 1.03", "least_change_taken_as_resolved": "0.65 eV"}}, "failed": {"barrier for electrons": "an error in a change of 1.63 eV, against a bar of 0.50 and 1.60 for predicting no change"}}, "known_limit": "Against 12 measured cases on GaN and SiC, ten of this method's conduction edges were within about 0.8 eV, as often high as low. MgO's was about 3 eV too low, and that of an oxide of Al and Ti 1.5 eV too high. So a change in the barrier for electrons between insulators was no better than predicting none.", "caveats": ["By our own rule, a cell is partly crystallised if its cations' strongest Bragg peak is over half a perfect crystal's. Glassy ones have 0.15 to 0.4 of it, and some lie between.", "The hybrid's gaps of these glasses can miss those of real films by about 2 eV either way. Silica's is 9.9 eV against a measured 8.9 (Afanas'ev and Stesmans, 2000), and MgO's barriers on GaN are 2.3 eV for holes and 0.1 for electrons, against a measured 1.2 and 2.8 (Supardan and colleagues, 2019)."], "quench_ps": 13.8, "partly_crystallised": false, "density_g_cm3": 3.558, "optical_permittivity_zz": 4.372, "gap_ev": {"r2scan": 3.698, "hse06": 4.945, "dielectric_dependent_pbe0": 5.509, "dielectric_dependent_pbe0_with_vibrations": 5.458}, "cations": {"Sc": {"anions_around": 5.781, "median_bond_angstrom": 2.101}, "Ti": {"anions_around": 5.5, "median_bond_angstrom": 1.929}}, "largest_force_left_ev_angstrom": 0.041, "structure_from_learned_potential": {"lattice_angstrom": [[10.987, 0.0, 0.0], [0.0, 10.987, 0.0], [0.0, 0.0, 10.987]], "sites_fractional": [["O", 0.1619, 0.9125, 0.1465], ["Sc", 0.2341, 0.9628, 0.5107], ["Sc", 0.8796, 0.5772, 0.1332], ["Sc", 0.0819, 0.3406, 0.1107], ["O", 0.6001, 0.9564, 0.0558], ["O", 0.7107, 0.357, 0.308], ["O", 0.9101, 0.3992, 0.1354], ["Sc", 0.1692, 0.0705, 0.0317], ["Sc", 0.9074, 0.758, 0.6341], ["Ti", 0.3066, 0.1481, 0.726], ["O", 0.8962, 0.9386, 0.2216], ["O", 0.8263, 0.1262, 0.0379], ["Sc", 0.1116, 0.906, 0.7713], ["Sc", 0.3516, 0.4851, 0.7842], ["O", 0.7997, 0.6907, 0.7681], ["O", 0.2119, 0.8372, 0.3771], ["O", 0.6734, 0.1228, 0.2193], ["O", 0.4018, 0.4422, 0.9555], ["Sc", 0.3444, 0.2601, 0.9753], ["O", 0.4374, 0.8849, 0.8248], ["Sc", 0.8154, 0.7765, 0.3216], ["Sc", 0.2377, 0.3752, 0.5332], ["O", 0.2849, 0.0801, 0.877], ["O", 0.2577, 0.6652, 0.2268], ["O", 0.1123, 0.5107, 0.0471], ["Ti", 0.4102, 0.7478, 0.9151], ["O", 0.6226, 0.0604, 0.4818], ["Ti", 0.4481, 0.8229, 0.6509], ["O", 0.1193, 0.2476, 0.9616], ["Sc", 0.2903, 0.5358, 0.0902], ["O", 0.4569, 0.5262, 0.1954], ["O", 0.09, 0.0678, 0.4552], ["Sc", 0.5703, 0.7856, 0.1451], ["O", 0.9644, 0.1736, 0.7689], ["O", 0.8588, 0.1191, 0.5355], ["O", 0.7629, 0.5398, 0.9632], ["O", 0.4278, 0.6603, 0.7463], ["Sc", 0.1788, 0.662, 0.6236], ["O", 0.0317, 0.6897, 0.5184], ["O", 0.8111, 0.838, 0.4974], ["O", 0.8837, 0.2006, 0.2957], ["Ti", 0.5478, 0.3943, 0.2477], ["Sc", 0.7661, 0.7283, 0.9434], ["O", 0.598, 0.4792, 0.79], ["Ti", 0.7555, 0.9984, 0.1295], ["O", 0.4108, 0.9552, 0.5413], ["Sc", 0.1195, 0.6787, 0.3551], ["O", 0.9808, 0.7097, 0.235], ["O", 0.6673, 0.8843, 0.2771], ["Sc", 0.4991, 0.0961, 0.1503], ["O", 0.1656, 0.0546, 0.6698], ["O", 0.2788, 0.3004, 0.7867], ["Sc", 0.0724, 0.3233, 0.7929], ["O", 0.6219, 0.3677, 0.1004], ["O", 0.1789, 0.5093, 0.7319], ["O", 0.4613, 0.7672, 0.2918], ["O", 0.5616, 0.6891, 0.9699], ["O", 0.3896, 0.8205, 0.0711], ["O", 0.7423, 0.7086, 0.1391], ["Sc", 0.7842, 0.2728, 0.1507], ["O", 0.555, 0.5071, 0.407], ["O", 0.2468, 0.8311, 0.6483], ["O", 0.6031, 0.8636, 0.6439], ["O", 0.0802, 0.2895, 0.6041], ["O", 0.0603, 0.7302, 0.7583], ["Sc", 0.399, 0.6154, 0.3662], ["Sc", 0.2767, 0.2295, 0.2702], ["Sc", 0.55, 0.0397, 0.8657], ["Sc", 0.5432, 0.5561, 0.6203], ["O", 0.9586, 0.4597, 0.8192], ["O", 0.1984, 0.352, 0.3667], ["Sc", 0.0743, 0.5946, 0.8866], ["Ti", 0.7174, 0.4779, 0.4334], ["O", 0.938, 0.9358, 0.6993], ["Sc", 0.5841, 0.4956, 0.9706], ["O", 0.2711, 0.3544, 0.1326], ["Sc", 0.8777, 0.0422, 0.8716], ["O", 0.4654, 0.2554, 0.2843], ["O", 0.653, 0.3043, 0.5221], ["O", 0.9507, 0.6901, 0.9926], ["Sc", 0.7464, 0.9796, 0.609], ["Ti", 0.3016, 0.8497, 0.2226], ["O", 0.1101, 0.1647, 0.1908], ["Sc", 0.002, 0.0752, 0.3006], ["O", 0.2425, 0.5772, 0.4671], ["O", 0.2708, 0.6525, 0.9296], ["O", 0.5103, 0.1739, 0.9795], ["O", 0.4715, 0.7088, 0.5206], ["O", 0.4004, 0.9849, 0.2836], ["O", 0.7997, 0.5869, 0.3424], ["Sc", 0.7385, 0.188, 0.4075], ["O", 0.0503, 0.9598, 0.9361], ["O", 0.7159, 0.0378, 0.7888], ["O", 0.7343, 0.533, 0.5899], ["Sc", 0.5289, 0.9038, 0.4062], ["Sc", 0.9931, 0.8421, 0.086], ["Sc", 0.5105, 0.1975, 0.5538], ["O", 0.4071, 0.4387, 0.6131], ["O", 0.4759, 0.1372, 0.7228], ["O", 0.3243, 0.1293, 0.1094], ["Ti", 0.0116, 0.1376, 0.6043], ["O", 0.8266, 0.8986, 0.9941], ["O", 0.3252, 0.2023, 0.5457], ["Sc", 0.7851, 0.5096, 0.7757]]}, "structure_after_r2scan": {"lattice_angstrom": [[11.067, -0.122, -0.083], [-0.122, 10.956, -0.013], [-0.083, -0.013, 10.954]], "sites_fractional": [["O", 0.168, 0.9067, 0.1388], ["Sc", 0.236, 0.9666, 0.5116], ["Sc", 0.8762, 0.5784, 0.1337], ["Sc", 0.0813, 0.3407, 0.1078], ["O", 0.6002, 0.9573, 0.0536], ["O", 0.7109, 0.3581, 0.3117], ["O", 0.9124, 0.4015, 0.1367], ["Sc", 0.1695, 0.0711, 0.0323], ["Sc", 0.9046, 0.7552, 0.6324], ["Ti", 0.3057, 0.1506, 0.7274], ["O", 0.8971, 0.9413, 0.2232], ["O", 0.8272, 0.1291, 0.0408], ["Sc", 0.1081, 0.9078, 0.7719], ["Sc", 0.3459, 0.4931, 0.7861], ["O", 0.8003, 0.6875, 0.769], ["O", 0.2173, 0.8417, 0.3741], ["O", 0.6747, 0.1233, 0.219], ["O", 0.4032, 0.4448, 0.9556], ["Sc", 0.3449, 0.2616, 0.9751], ["O", 0.4351, 0.8886, 0.8266], ["Sc", 0.8164, 0.7783, 0.3214], ["Sc", 0.2391, 0.3751, 0.5366], ["O", 0.2809, 0.0833, 0.8786], ["O", 0.2569, 0.6633, 0.2283], ["O", 0.1163, 0.5097, 0.0419], ["Ti", 0.413, 0.7479, 0.9121], ["O", 0.6293, 0.0486, 0.4773], ["Ti", 0.4478, 0.8269, 0.6517], ["O", 0.1193, 0.2465, 0.9602], ["Sc", 0.2919, 0.5381, 0.0884], ["O", 0.4536, 0.522, 0.202], ["O", 0.0866, 0.0624, 0.4569], ["Sc", 0.5707, 0.7833, 0.1437], ["O", 0.9677, 0.1713, 0.7684], ["O", 0.8594, 0.1196, 0.5351], ["O", 0.7632, 0.5384, 0.9653], ["O", 0.4321, 0.6644, 0.7446], ["Sc", 0.174, 0.6642, 0.623], ["O", 0.0295, 0.6962, 0.5149], ["O", 0.8022, 0.8333, 0.4998], ["O", 0.8827, 0.2077, 0.2986], ["Ti", 0.5475, 0.3938, 0.2513], ["Sc", 0.7658, 0.728, 0.9424], ["O", 0.5978, 0.4802, 0.7895], ["Ti", 0.7544, 0.9982, 0.1306], ["O", 0.4153, 0.9602, 0.5358], ["Sc", 0.1206, 0.6831, 0.3545], ["O", 0.9796, 0.7124, 0.2354], ["O", 0.6694, 0.8831, 0.2741], ["Sc", 0.5, 0.0961, 0.1497], ["O", 0.1652, 0.0537, 0.6702], ["O", 0.2795, 0.3039, 0.7859], ["Sc", 0.0735, 0.3242, 0.7917], ["O", 0.6209, 0.3698, 0.1044], ["O", 0.1734, 0.5078, 0.7288], ["O", 0.4636, 0.76, 0.2895], ["O", 0.564, 0.6885, 0.9681], ["O", 0.391, 0.8112, 0.0691], ["O", 0.7418, 0.7071, 0.1396], ["Sc", 0.7831, 0.2759, 0.153], ["O", 0.5562, 0.5087, 0.412], ["O", 0.2483, 0.8335, 0.6471], ["O", 0.6009, 0.872, 0.6556], ["O", 0.0813, 0.2876, 0.6027], ["O", 0.0586, 0.7307, 0.7573], ["Sc", 0.3971, 0.6118, 0.3689], ["Sc", 0.2783, 0.2334, 0.2672], ["Sc", 0.5542, 0.0417, 0.8645], ["Sc", 0.5439, 0.5574, 0.6221], ["O", 0.9564, 0.4565, 0.8201], ["O", 0.209, 0.3568, 0.3672], ["Sc", 0.0705, 0.5944, 0.8856], ["Ti", 0.7172, 0.4797, 0.4347], ["O", 0.9358, 0.9345, 0.6968], ["Sc", 0.5845, 0.4946, 0.9698], ["O", 0.2699, 0.3559, 0.13], ["Sc", 0.8784, 0.0461, 0.8769], ["O", 0.4667, 0.2515, 0.2836], ["O", 0.6391, 0.2903, 0.5209], ["O", 0.9502, 0.6904, 0.9937], ["Sc", 0.7503, 0.9788, 0.6115], ["Ti", 0.3046, 0.8461, 0.2208], ["O", 0.1102, 0.1656, 0.1917], ["Sc", 0.9976, 0.0826, 0.3031], ["O", 0.2388, 0.5848, 0.4684], ["O", 0.274, 0.6469, 0.92], ["O", 0.5086, 0.1748, 0.9785], ["O", 0.4772, 0.7159, 0.5191], ["O", 0.4112, 0.9772, 0.2762], ["O", 0.7989, 0.5895, 0.3455], ["Sc", 0.7362, 0.1864, 0.4091], ["O", 0.0474, 0.9609, 0.936], ["O", 0.7196, 0.0449, 0.7901], ["O", 0.7365, 0.5277, 0.5931], ["Sc", 0.5332, 0.8928, 0.4066], ["Sc", 0.9931, 0.8435, 0.0878], ["Sc", 0.5055, 0.1712, 0.5472], ["O", 0.3997, 0.4509, 0.613], ["O", 0.4724, 0.1345, 0.7238], ["O", 0.325, 0.1307, 0.1111], ["Ti", 0.0121, 0.1344, 0.6045], ["O", 0.8255, 0.8991, 0.9956], ["O", 0.3222, 0.1972, 0.5459], ["Sc", 0.7844, 0.5055, 0.7783]]}, "run_times": ["r²SCAN and HSE06 on the channel's crystal in our DFT code (4 atoms): 11 s on 16 vCPUs (Intel Xeon).", "melt, quench and vibrations of the glass with PET-MAD, 6 runs (104 atoms): 1,713 to 5,032 s each on 4 vCPUs (AMD EPYC).", "r²SCAN relaxation of the glass in our DFT code, 6 runs (104 atoms): 136 to 363 s each on 16 vCPUs (AMD EPYC).", "levels of the glass in our DFT code, once with HSE06 and twice with dielectric-dependent PBE0, 6 runs (104 atoms): 237 to 515 s each on 16 vCPUs (AMD EPYC, Intel Xeon).", "melt and quench of the insulator on the channel with PET-MAD, 10 runs (294 atoms): 732 to 5,197 s each on 16 vCPUs (AMD EPYC, Intel Xeon).", "r²SCAN relaxation of the stack in our DFT code, 10 runs (384 atoms): 395 to 773 s each on 16 vCPUs (AMD EPYC, Intel Xeon)."]}